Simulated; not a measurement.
{"formula": "ScCrO3", "space_group": "Pnma", "property": "Bader charges", "method": {"name": "r²SCAN+U (U = 1 eV on Cr), with Bader's analysis of the density", "program": "our DFT code", "known_error": "In our tests on over 100 crystals, our DFT code's and VASP's mean charges of an element differed by 0.01 e in the median, and by about 0.3 e at most, in perchlorates, where our DFT code's match a calculation with all the electrons."}, "notes": ["A Bader charge is not an oxidation state: in a salt it's usually smaller, and in an alloy it also counts how the atoms share the space.", "Our own script averages the atoms' charges, and gives any maximum of the density on a bond between two like atoms of a non-metal or metalloid to those atoms.", "The remaining notes are on the crystal's structure and ground state.", "In our tests on oxides, the gap in r²SCAN with a U missed measured ones by 0.5 eV on average, and was about as often too wide as too narrow.", "r²SCAN+U can choose the wrong magnetic order, or give one to a crystal that really has none."], "structure": {"cell": {"a": 5.359, "b": 7.403, "c": 5.025}, "sites": [["Sc", "4c", 0.0717, 0.25, 0.4749], ["Cr", "4a", 0, 0, 0], ["O", "4c", 0.4395, 0.25, 0.6387], ["O", "8d", 0.191, 0.57, 0.6846]], "relaxed_in": "r²SCAN+U (U = 1 eV on Cr)", "starting_structure": "a calculated one from the Materials Project"}, "values": {"mean_charges_e": {"Sc": 2.1, "Cr": 1.86, "O": -1.32}, "mean_basin_volumes_Å3": {"Sc": 8.4, "Cr": 7.4, "O": 11.3}}, "ground_state": {"method": "r²SCAN+U", "program": "our DFT code", "energy_above_hull_meV_per_atom": 23, "magnetic_order": "antiferromagnetic"}, "run_times": {"this_property": ["Our DFT code, r²SCAN+U single point with Bader charges (20 atoms, 200 k-points, spin-polarised): 29 s on 16 vCPUs (AMD EPYC)."]}}